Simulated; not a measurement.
{"formula": "Y2AgIn", "space_group": "Fm-3m", "property": "optical response and colour of a metal", "method": {"name": "r²SCAN", "program": "dft", "known_error": "In our tests on 21 metals, its reflectance near 633 nm missed the measured one by 4 percentage points in the median, but by 19 to 28 in copper, TiN and AuAl₂, and in an earlier test by 38 in VN."}, "notes": ["The spectrum is that of independent particles, without local fields or spin–orbit coupling. The free electrons' damping isn't calculated, but taken as 0.1 eV. The transitions between bands are smeared by 0.1 eV, and their lifetimes, which would smooth peaks and dips, are left out.", "A reflectance is a flat surface's at normal incidence, and the colour is that of its mirror reflection in daylight. They and ε are means over polarisations. The film is free-standing and has that mean ε, and the sunlight is AM1.5G. The sphere is far smaller than the wavelength, and a value for a range is a mean over photon energy. The dip is the lowest clear local minimum from 390 to 750 nm, and its place is only rough.", "r²SCAN puts the filled d bands of Ag too high, so any transitions from them begin too low, in a true metal by some tenths of an eV.", "The lowest plasmon is taken as the first energy at which ε₁ rises through zero with an ε₂ under 2, or under 5 if that zero is sharp. The strongest peak of energy loss can lie far higher."], "caution": "The crystal's structure or ground state is in some doubt; see the notes after the results.", "structure": {"cell": {"a": 7.409}, "sites": [["Y", "8c", 0.25, 0.25, 0.25], ["Ag", "4a", 0, 0, 0], ["In", "4b", 0.5, 0.5, 0.5]], "relaxed_in": "r²SCAN", "starting_structure": "a calculated one from the Open Quantum Materials Database"}, "values": {"unscreened_plasma_energy_of_free_electrons_eV": 2.81, "lowest_plasmon_eV": 4.97, "interband_onset_eV": null, "width_of_clear_window_above_plasmon_eV": 0.0, "reflectance_percent": {"450 nm": 46, "550 nm": 46, "633 nm": 49, "650 nm": 51}, "permittivity_at_633_nm": {"ε1": -0.45, "ε2": 15}, "dip_in_reflectance": {"wavelength_nm": 400, "reflectance_percent": 41}, "interband_ε2": {"0.5 eV": 29, "0.75 eV": 48, "1 eV": 19, "1.25 eV": 22, "1.5 eV": 22, "2 eV": 14, "3 eV": 10, "5 eV": 3.9}, "plasmonic_quality_−ε1/ε2_at_633_nm": 0.03, "colour_CIELAB": {"L*": 74, "a*": 0, "b*": 0, "C*": 0}, "sunlight_absorbed_by_an_opaque_piece_percent": 48, "daylight_through_a_10_nm_film_percent": 31, "absorption_of_a_small_sphere_in_water_um2_per_um3": {"400 to 700 nm": 18, "700 to 1350 nm": 6.2}, "mean_interband_ε2_from_800_to_2500_nm": 30}, "ground_state": {"method": "r²SCAN", "program": "dft", "energy_above_hull_meV_per_atom": 0, "magnetic_order": "none"}, "notes_on_the_results": {"notes": ["The mean ε₁ first rises through zero at 0.41 eV, but with an ε₂ of 29 that is too damped to count as a plasmon. The lowest zero that is sharp, or has little loss, is the plasmon at 4.97 eV.", "Up to 8 eV, the mean ε₂ of the transitions between bands has local peaks of 57 at 0.7 eV and 7.2 at 6.2 eV. It is already over 1 at 0.3 eV, the lowest energy that is looked at, so no onset is given. It is over 1 at the plasmon, so no clear window, in which it would stay under 1, opens there.", "Between 0.5 and 5 eV, a small sphere of it in water absorbs with its most prominent peak at 4.84 eV, where its cross-section for each volume is 103 μm² per μm³ and ε is −1.6 + 4.2i. The sphere's plasmon needs ε₁ near −3.5 and a small ε₂.", "The remaining notes are on the crystal's structure and ground state.", "Learned potentials relaxed some other structures of this formula and put them higher, and DFT didn't calculate them, so one may still be lower."]}, "run_times": {"this_property": ["r²SCAN single point with independent-particle optics (4 atoms, 9×9×9 k-mesh, 39 empty bands, k·p interpolation between the k-points): 1.8 min on 4 vCPUs (AMD EPYC)."]}}